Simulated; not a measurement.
{"formula": "Sr3La2PuN6", "space_group": "C2/m", "property": "refractive index and optical absorption", "method": {"name": "r²SCAN by independent particles, moved to HSE06's gap, without excitons, local fields, phonons or spin–orbit coupling", "program": "dft", "known_error": "We have no test on magnets, and in our tests on 54 other crystals with direct gaps over 1.2 eV, it missed the refractive index measured below the gap by 3% on average."}, "notes": ["Spin–orbit coupling, which is left out, splits a partly filled f shell, and may change the gap and this spectrum markedly.", "The onsets share the error of HSE06's gap. We have no test on such magnets, and in our tests on four magnetic dioxides of actinides HSE06 missed the measured gap by 0.3 eV on average.", "Coordinates of k are in the reciprocal axes of the conventional cell.", "The remaining notes are on the crystal's structure and ground state.", "A partly filled 5f shell has several states in r²SCAN, and a calculation can end in one that is up to 0.1 eV per atom above the lowest, with another gap and another ranking of the magnetic orders.", "r²SCAN puts the filled 5f levels of plutonium too high and the empty ones too low, so the real gap may be much wider than r²SCAN's.", "r²SCAN can choose the wrong magnetic order, or give one to a crystal that really has none."], "caution": "Some of these results are doubtful; see the notes after them.", "values": {"refractive_index_at_long_wavelengths": 2.75, "electronic_permittivity": 7.54, "refractive_index_at_589_nm": 2.95, "refractive_index_at_589_nm_by_polarisation": {"at 13° from c": 2.73, "along b": 2.98, "at 33° from a": 3.14}, "birefringence_at_long_wavelengths": 0.235, "birefringence_at_589_nm": 0.416, "abbe_number": null, "onset_of_direct_absorption_at_1_per_μm_eV": 1.56, "onset_above_band_gap_eV": 0.32, "onset_of_direct_absorption_at_10_per_μm_eV": 1.68, "direct_absorption_at_589_nm_per_μm": 6.7, "efficiency_of_an_ideal_solar_cell_0.5_μm_thick_by_direct_absorption_percent": 23.1}, "structure": {"cell": {"a": 6.395, "b": 11.016, "c": 6.38, "beta": 109.52}, "sites": [["Sr", "2a", 0, 0, 0], ["Sr", "4g", 0, 0.341, 0], ["La", "4h", 0, 0.1638, 0.5], ["Pu", "2d", 0, 0.5, 0.5], ["N", "4i", 0.2604, 0, 0.7183], ["N", "8j", 0.2101, 0.3583, 0.7042]], "relaxed_in": "r²SCAN", "starting_structure": "a calculated one from the Alexandria database"}, "ground_state": {"method": "r²SCAN", "program": "dft", "energy_above_hull_meV_per_atom": 0, "magnetic_order": "ferromagnetic", "kind_of_order_is_decided_in_this_method": false}, "notes_on_the_results": {"notes": ["Every transition is moved up by 0.86 eV, which makes the least direct gap 1.56 eV, as in HSE06. The band gap in HSE06 is 1.24 eV, and without phonons nothing is absorbed between the two.", "The transition across r²SCAN's least direct gap, at a point near k = (0.61, 0, −0.39), is weak: its Kane energy 2|p|²/m is 0.10 eV, as a mean over polarisations. No transition at that point up to 3.0 eV higher has a mean Kane energy of 1 eV.", "The polarisations' onsets lie close together: their spread, from where one reaches 1 per μm to where all do, is 0.04 eV.", "Up to 9 eV, the mean ε₂, smoothed by 0.1 eV, has peaks of 3.2 at 1.7 eV, 5.8 at 3.3 eV and 7.8 at 4.4 eV.", "Light of 589 nm lies above the direct gap, so the index there is the real part of a complex one, which we haven't tested and which can change fast with the wavelength. The mean index rises by 0.2838 from 656 to 486 nm, for an Abbe number of 6.9, which doesn't count, since the crystal absorbs at or near those wavelengths.", "Sunlight (AM1.5G) offers 38.2 mA/cm² above the band gap of 1.24 eV, of which a film 500 nm thick on a mirror, with no reflection at its front, absorbs 26.9 by direct transitions. With only the radiative loss of a perfect absorber with that gap, a film's efficiency would be 23.1%. With so indirect a gap a real film also absorbs with a phonon's help, as silicon does, and could be far more efficient. That is as uncertain as the absorption near the edge.", "The shift exceeds the gap that it corrects, so the strength of the absorption near the edge is uncertain. Where that absorption is strong, the index is uncertain too, even at long wavelengths. In a magnet one shift for all transitions is crude, and those within an ion's own shell, which colour many such crystals, are missing. With Pu, spin–orbit coupling could lower the edge by anything from almost nothing to about 1.2 eV, and no value from this spectrum is corrected for that. If p, d or f levels of Pu form a band edge, spin–orbit coupling mixes them, which can brighten a weak or forbidden transition, though not one that parity forbids. r²SCAN misplaces the f levels of La and Pu, so the transitions from or to them are unreliable.", "The remaining notes are on the crystal's structure and ground state.", "The ground state's moments on plutonium are the spins alone, without the orbital moments that spin–orbit coupling brings. The real moments on plutonium, and their order, may be quite different, or they may vanish.", "The magnetic order is undecided, since the lowest states are too close to rank with confidence.", "The gap depends on the order: in r²SCAN and on the same k-points, another state, with opposed spins and no net moment, has a gap that is 0.25 eV wider."]}, "run_times": {"this_property": ["HSE06 single point with band energies (12 atoms, 36 k-points, bands at 5 k-points, spin-polarised): 4.1 min on 16 vCPUs (Intel Xeon).", "PBEsol+U single point, 2 runs (12 atoms, 18 k-points, spin-polarised): 17 to 31 s each on 4 vCPUs (Intel Xeon).", "PBEsol+U search for the lowest filling of the orbitals (12 atoms, 18 k-points, spin-polarised, light settings): 35 s on 4 vCPUs (Intel Xeon).", "HSE06 single point (12 atoms, 36 k-points, spin-polarised): 2.5 min on 16 vCPUs (Intel Xeon).", "r²SCAN single point with independent-particle optics, 2 runs (12 atoms, 192 k-points, spin-polarised): 67 s (1 k-point for the optics, 68 empty bands) and 4.6 min (94 empty bands, k·p interpolation between the k-points) on 16 vCPUs.", "Together these used 3.4 vCPU-hours."]}}